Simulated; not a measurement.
{"formula": "Ba3Rh3In2", "space_group": "Pnma", "property": "orbital make-up of the electronic states", "method": {"name": "r²SCAN, with Löwdin's projections of the states", "program": "our DFT code", "known_error": "In our tests on 61 crystals, our DFT code and VASP agreed within 0.05 eV on a centre and 1 point on a share nine times in ten, but another choice of orbitals often changes a share by 10 to 60% of itself, and typically moves a centre by 0.1 eV, or by 0.3 for an early metal's d and 0.7 for a metal's p."}, "notes": ["Our DFT code projects the states on free atoms' orbitals, made orthogonal by Löwdin's method, and our own script averages over energy, so counts and shares are approximate.", "A shell's centre is the mean energy of the middle 80% of its filled states, over all its element's atoms, and its marks are the means around their 10% and 90% points. Its count includes its share of the bonds, so a formally empty shell has one too.", "Energies are from the Fermi level, and states are counted down to −12 eV, or −17 for Ba 5p, In 5s and In 5p. A shell may have gaps between its marks, so its centre is a mean and needn't be a level. Weight in a distant band can pull a mark far out, and the centre too.", "Densities of states are of both spins, and are converged to about 5%, except beside narrow peaks and in dips. Those at the Fermi level are averaged over about 0.1 eV, so beside a steep edge they take in its tail.", "The rest of the states lies in shells that aren't named, such as most elements' outer s, or in no orbital, as between the atoms. Most metals' empty p shells aren't projected on, so their neighbours' counts and shares take in part of that weight.", "The empty d shell of Ba is projected on for the shares, and not for the counts.", "The d shell of Ba is wide enough to take in part of the neighbours' states, so its weight at the Fermi level can be too high.", "These states are calculated without spin–orbit coupling, which would split Ba 5p and In 5p."], "values": {"filled_shells": {"Ba 5p": {"electrons_per_atom": 5.9, "centre_eV": -13.73, "lower_mark_eV": -14.0, "upper_mark_eV": -13.5}, "Rh 4d": {"electrons_per_atom": 8.8, "centre_eV": -1.67, "lower_mark_eV": -2.9, "upper_mark_eV": -1.0}, "In 5s": {"electrons_per_atom": 1.4, "centre_eV": -5.65, "lower_mark_eV": -6.4, "upper_mark_eV": -2.4}, "In 5p": {"electrons_per_atom": 2.2, "centre_eV": -2.18, "lower_mark_eV": -5.3, "upper_mark_eV": -0.5}}, "states_at_the_fermi_level_per_eV_per_atom": 0.67, "mean_states_per_eV_per_atom_in_ranges_from_the_fermi_level": {"−1.5 to 0 eV": 1.29, "−0.3 to 0 eV": 0.41, "0 to 0.3 eV": 0.68, "0 to 1.5 eV": 0.65}, "shares_at_the_fermi_level_percent": {"Rh 4d": 29, "In 5p": 28, "Ba 5d": 26, "In 5s": 3, "the rest": 15}, "states_at_the_fermi_level_per_eV_per_atom_of_its_element": {"Ba 5d": 0.46, "Rh 4d": 0.53, "In 5s": 0.067, "In 5p": 0.74}}, "structure": {"cell": {"a": 8.742, "b": 15.264, "c": 6.879}, "sites": [["Ba", "4c", 0.0967, 0.25, 0.1142], ["Ba", "8d", 0.0437, 0.6101, 0.3473], ["Rh", "4c", 0.2567, 0.25, 0.5334], ["Rh", "8d", 0.1063, 0.0484, 0.0957], ["In", "8d", 0.1938, 0.5864, 0.8695]], "relaxed_in": "r²SCAN", "starting_structure": "a calculated one from the Alexandria database"}, "ground_state": {"method": "r²SCAN", "program": "our DFT code", "energy_above_hull_meV_per_atom": 28, "magnetic_order": "none"}, "notes_on_the_results": {"notes": ["Within 1.5 eV of the Fermi level the density of states, per eV and atom and averaged over about 0.1 eV, is highest (2.92) at −1.20 eV. It stays above half of that from −1.98 to −0.98 eV, which reaches beyond those 1.5 eV. Within 1.5 eV of the Fermi level it is lowest (0.32) at −0.35 eV."]}, "run_times": {"this_property": ["Our DFT code, r²SCAN single point with density of states, 2 runs (32 atoms, 60 k-points, 400-point k-mesh for the density of states): 7.2 to 7.4 min each on 16 vCPUs (Intel Xeon).", "Of these, the runs added for the analysis of the shells (methods run: r²SCAN) used 1.9 vCPU-hours.", "Of these, the runs added for the analysis of the Fermi level (methods run: r²SCAN) used 2.0 vCPU-hours.", "A calculation may also rest on runs that weren't added for it."]}}